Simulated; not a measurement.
{"formula": "ZnIrF6", "space_group": "P-31c", "property": "Mössbauer parameters", "of": {"nucleus": "193Ir"}, "method": {"name": "r²SCAN", "program": "dft", "known_error": "These runs use the DFT code's usual PAW data, as the ground state did."}, "notes": ["The hyperfine field rests on the calculated magnetic order, leaves out its orbital and dipolar parts, which can be as large, and isn't given as a value. It has hardly been tested at this nucleus, and may be several times off.", "Spin–orbit coupling is left out, which can move the gradients at and beside Ir. In our tests it moved some heavy elements' by next to nothing, and Bi's in Bi₂Se₃ by over half.", "The gradients are those of the magnetic state, whose order, uneven filling of the orbitals or slight distortion can give a site a gradient or an asymmetry that the structure's symmetry forbids.", "The gradient at Ir depends on how its open d shell is filled, which spin–orbit coupling, left out here, can change. In our tests on four salts of Fe with nearly degenerate d orbitals, the splittings were mostly 1.6 to 3 times too large.", "The remaining notes are on the crystal's structure and ground state.", "The magnetic orders were compared without spin–orbit coupling, which is strong on Ir, and can change which is lowest.", "r²SCAN can choose the wrong magnetic order, or give one to a crystal that really has none."], "caution": "The crystal's structure or ground state is in some doubt; see the notes after the results.", "values": {"sites": {"Ir": {"isomer_shift_mm_per_s": -1.85, "quadrupole_splitting_mm_per_s": 7.01, "Vzz_1e21_V_per_m2": 45.5, "asymmetry": 0, "Vzz_axis": "along c", "contact_hyperfine_field_T": null}}}, "structure": {"cell": {"a": 4.929, "c": 9.323}, "sites": [["Zn", "2c", "1/3", "2/3", 0.25], ["Ir", "2b", 0, 0, 0], ["F", "12i", 0.011, 0.3246, 0.1228]], "relaxed_in": "r²SCAN", "starting_structure": "a calculated one from the Alexandria database"}, "ground_state": {"method": "r²SCAN", "program": "dft", "energy_above_hull_meV_per_atom": 6, "magnetic_order": "antiferromagnetic"}, "notes_on_the_results": {"notes": ["The parameters are for atoms at rest. Velocities are for the γ ray of 73 keV. The splitting has the sign of eQVzz, for the ground level's tabulated quadrupole moment Q of +751 mb (Stone, IAEA, INDC(NDS)-0833, 2021).", "At Ir the calculation gives a contact hyperfine field of size 48.0 T.", "By Löwdin's projections in the DFT code, Ir's d orbitals hold 6.69 electrons, and dxy + dx²−y² − (dxz + dyz)/2 − dz² is +0.61, with z along the axis of Vzz. These counts move charge from anions to cations, so they compare only between sites with like neighbours, and to about 0.03 electron. A positive imbalance makes Vzz more positive, but uneven p orbitals, which aren't counted, often outweigh it.", "The isomer shift is against Ir metal, from the density at the nucleus by a straight line that is fitted to the measured shifts of 7 sites. So few sites make the known error itself unsure, and five of them are complex ions, which we calculated in salts of our own choice.", "The remaining notes are on the crystal's structure and ground state.", "The crystal lies 6 meV per atom above another structure of this formula, one built by analogy with a form of ZnRhF₆, in space group R-3.", "Without a U, the gap in r²SCAN of a compound with moments on an open d shell can be several times too narrow.", "We don't give the band gap with spin–orbit coupling, which is in doubt."]}, "run_times": {"this_property": ["r²SCAN single point with electric field gradients (16 atoms, 256 k-points, spin-polarised): 76 s on 4 vCPUs (Intel Xeon).", "r²SCAN single point (16 atoms, 256 k-points, spin-polarised): 22 s on 16 vCPUs (AMD EPYC).", "Together these used 11 vCPU-minutes."]}}